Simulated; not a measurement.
{"formula": "CaMgPtSn", "space_group": "Cmc2_1", "property": "orbital make-up of the electronic states", "method": {"name": "r²SCAN, with Löwdin's projections of the states", "program": "our DFT code", "known_error": "In our tests on 61 crystals, our DFT code and VASP agreed within 0.05 eV on a centre and 1 point on a share nine times in ten, but another choice of orbitals often changes a share by 10 to 60% of itself, and typically moves a centre by 0.1 eV, or by 0.3 for an early metal's d and 0.7 for a metal's p."}, "notes": ["Our DFT code projects the states on free atoms' orbitals, made orthogonal by Löwdin's method, and our own script averages over energy, so counts and shares are approximate.", "A shell's centre is the mean energy of the middle 80% of its filled states, over all its element's atoms, and its marks are the means around their 10% and 90% points. Its count includes its share of the bonds, so a formally empty shell has one too.", "Energies are from the Fermi level, and states are counted down to −12 eV, or −17 for Sn 5s and Sn 5p. A shell may have gaps between its marks, so its centre is a mean and needn't be a level. Weight in a distant band can pull a mark far out, and the centre too.", "Densities of states are of both spins, and are converged to about 5%, except beside narrow peaks and in dips. Those at the Fermi level are averaged over about 0.1 eV, so beside a steep edge they take in its tail.", "The rest of the states lies in shells that aren't named, such as most elements' outer s, or in no orbital, as between the atoms. Most metals' empty p shells aren't projected on, so their neighbours' counts and shares take in part of that weight.", "The empty d shell of Ca is projected on for the shares, and not for the counts.", "The d shell of Ca is wide enough to take in part of the neighbours' states, so its weight at the Fermi level can be too high.", "These states are calculated without spin–orbit coupling, which would split Pt 5d and Sn 5p."], "structure": {"cell": {"a": 4.422, "b": 10.315, "c": 7.779}, "sites": [["Ca", "4a", 0, 0.0629, 0], ["Mg", "4a", 0, 0.3412, 0.1944], ["Pt", "4a", 0, 0.2212, 0.5044], ["Sn", "4a", 0, 0.3571, 0.8038]], "relaxed_in": "r²SCAN", "starting_structure": "a calculated one from the Open Quantum Materials Database"}, "values": {"filled_shells": {"Pt 5d": {"electrons_per_atom": 9.3, "centre_eV": -3.47, "lower_mark_eV": -4.5, "upper_mark_eV": -2.2}, "Sn 5s": {"electrons_per_atom": 1.6, "centre_eV": -7.74, "lower_mark_eV": -9.1, "upper_mark_eV": -3.0}, "Sn 5p": {"electrons_per_atom": 3.7, "centre_eV": -2.8, "lower_mark_eV": -5.3, "upper_mark_eV": -0.6}}, "states_at_the_fermi_level_per_eV_per_atom": 0.36, "mean_states_per_eV_per_atom_in_ranges_from_the_fermi_level": {"−1.5 to 0 eV": 0.43, "−0.3 to 0 eV": 0.36, "0 to 0.3 eV": 0.33, "0 to 1.5 eV": 0.31}, "shares_at_the_fermi_level_percent": {"Sn 5p": 27, "Ca 3d": 22, "Pt 5d": 10, "Sn 5s": 2, "the rest": 38}, "states_at_the_fermi_level_per_eV_per_atom_of_its_element": {"Ca 3d": 0.32, "Pt 5d": 0.15, "Sn 5s": 0.029, "Sn 5p": 0.39}}, "ground_state": {"method": "r²SCAN", "program": "our DFT code", "energy_above_hull_meV_per_atom": 0, "magnetic_order": "none"}, "notes_on_the_results": {"notes": ["Within 1.5 eV of the Fermi level the density of states, per eV and atom and averaged over about 0.1 eV, is highest (0.64) at −1.25 eV. It stays above half of that from −1.63 to −0.58 eV, which reaches beyond those 1.5 eV. Within 1.5 eV of the Fermi level it is lowest (0.12) at +1.45 eV."]}, "run_times": {"this_property": ["Our DFT code, r²SCAN single point with density of states, 2 runs (8 atoms, 405 k-points, 2,304-point k-mesh for the density of states): 40 to 45 s each on 16 vCPUs (AMD EPYC).", "Of these, the runs added for the analysis of the shells (methods run: r²SCAN) used 11 vCPU-minutes.", "Of these, the runs added for the analysis of the Fermi level (methods run: r²SCAN) used 12 vCPU-minutes.", "A calculation may also rest on runs that weren't added for it."]}}